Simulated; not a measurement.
{"formula": "C22H24N2O6S", "space_group": "P1", "property": "band gap", "method": {"name": "HSE06, without phonons or spin–orbit coupling, but for the values that name the coupling", "program": "dft", "known_error": ""}, "notes": ["HSE06's band edges were sought on its k-mesh, at points where the ground state's bands lie at or near their edges, and where its own levels pointed to a narrower gap. So a place that symmetry doesn't fix is usually taken from those bands, and is only rough.", "Coordinates of k are in the reciprocal axes of the conventional cell."], "structure": {"cell": {"a": 7.707, "b": 7.958, "c": 8.722, "alpha": 103.64, "beta": 93.78, "gamma": 91.35}, "sites": [["C", "1a", 0, 0, 0], ["C", "1a", 0.0033, 0.1951, 0.0122], ["C", "1a", 0.0655, 0.8718, 0.2116], ["C", "1a", 0.1354, 0.9489, 0.1089], ["C", "1a", 0.1529, 0.8125, 0.3419], ["C", "1a", 0.157, 0.4648, 0.9892], ["C", "1a", 0.1725, 0.27, 0.9679], ["C", "1a", 0.2188, 0.1838, 0.8008], ["C", "1a", 0.3625, 0.4599, 0.4799], ["C", "1a", 0.3906, 0.2846, 0.4241], ["C", "1a", 0.4191, 0.7723, 0.4758], ["C", "1a", 0.4424, 0.5822, 0.414], ["C", "1a", 0.4991, 0.2305, 0.3022], ["C", "1a", 0.548, 0.5265, 0.2891], ["C", "1a", 0.5769, 0.3519, 0.2336], ["C", "1a", 0.6563, 0.5261, 0.8439], ["C", "1a", 0.697, 0.3696, 0.7474], ["C", "1a", 0.7115, 0.6802, 0.8089], ["C", "1a", 0.7959, 0.3728, 0.6207], ["C", "1a", 0.8081, 0.6809, 0.6792], ["C", "1a", 0.8524, 0.5246, 0.5843], ["C", "1a", 0.8728, 0.8453, 0.1816], ["H", "1a", 0.0142, 0.9309, 0.8769], ["H", "1a", 0.0546, 0.4934, 0.9069], ["H", "1a", 0.1117, 0.1894, 0.7135], ["H", "1a", 0.1243, 0.5243, 0.1094], ["H", "1a", 0.2498, 0.0482, 0.7882], ["H", "1a", 0.2727, 0.9754, 0.1039], ["H", "1a", 0.2785, 0.2503, 0.0511], ["H", "1a", 0.2783, 0.5275, 0.9693], ["H", "1a", 0.2779, 0.5023, 0.5752], ["H", "1a", 0.333, 0.2494, 0.7701], ["H", "1a", 0.3279, 0.1897, 0.4754], ["H", "1a", 0.3495, 0.7977, 0.5832], ["H", "1a", 0.5431, 0.8457, 0.4985], ["H", "1a", 0.5219, 0.0939, 0.26], ["H", "1a", 0.5789, 0.5297, 0.9437], ["H", "1a", 0.6075, 0.6225, 0.2369], ["H", "1a", 0.6605, 0.3091, 0.1377], ["H", "1a", 0.6544, 0.2472, 0.7687], ["H", "1a", 0.8029, 0.8979, 0.286], ["H", "1a", 0.8372, 0.7066, 0.14], ["H", "1a", 0.8451, 0.8008, 0.6492], ["H", "1a", 0.8945, 0.2215, 0.9354], ["H", "1a", 0.9274, 0.5215, 0.4835], ["H", "1a", 0.9798, 0.2593, 0.1342], ["O", "1a", 0.0748, 0.7413, 0.4273], ["O", "1a", 0.3254, 0.8448, 0.3576], ["O", "1a", 0.5287, 0.8414, 0.0317], ["O", "1a", 0.6408, 0.0034, 0.843], ["O", "1a", 0.7813, 0.0747, 0.5463], ["O", "1a", 0.9428, 0.2117, 0.4176], ["N", "1a", 0.8361, 0.9396, 0.0568], ["N", "1a", 0.8429, 0.2081, 0.5204], ["S", "1a", 0.6639, 0.8786, 0.937]], "relaxed_in": "r²SCAN+rVV10", "starting_structure": "a measured one from the Crystallography Open Database"}, "values": {"band_gap_eV": 3.32, "gap_type": "indirect, but nearly direct", "valence_top_at": "zone-boundary point k = (0.5, 0.5, −0.5)", "conduction_bottom_at": "Γ", "least_direct_gap_eV": 3.34, "least_direct_gap_at": "near k = (0.33, −0.33, 0.33)", "band_gap_with_spin_orbit_eV": 3.32}, "ground_state": {"method": "r²SCAN+rVV10", "program": "dft", "energy_above_hull_meV_per_atom": 270, "band_gap_eV": 2.44, "magnetic_order": "none"}, "notes_on_the_results": {"notes": ["Spin–orbit coupling doesn't change the gap in r²SCAN on this structure, and so is taken not to change HSE06's."]}, "run_times": {"this_property": ["HSE06 single point with band energies (55 atoms, 3×3×3 k-mesh, bands at 9 k-points): 56 s on 32 vCPUs (AMD EPYC).", "r²SCAN single point, 2 runs (55 atoms): 13 s (3×3×3 k-mesh) and 23 s (90 k-points) on 16 vCPUs (AMD EPYC).", "r²SCAN single point with band energies, 3 runs (55 atoms, 3×3×3 k-mesh): from 14 s (bands at 15 k-points) to 46 s (bands at 107 k-points) on 16 vCPUs (AMD EPYC), summing to 81 s.", "r²SCAN+SOC single point with band energies (55 atoms, 3×3×3 k-mesh, with a search for the band edges over many further k-points): 2.1 min on 16 vCPUs (AMD EPYC).", "Together these used 95 vCPU-minutes.", "Of these, the runs added for a study of the band edges with spin–orbit coupling (methods run: r²SCAN, r²SCAN+SOC) used 66 vCPU-minutes.", "A calculation may also rest on runs that weren't added for it."]}}